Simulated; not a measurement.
{"formula": "AuTe2I", "space_group": "Pmma", "property": "electron–phonon coupling and superconductivity", "method": {"name": "An attempt at harmonic phonons and their coupling to the electrons by linear response in r²SCAN, without spin–orbit coupling, and then at the isotropic Eliashberg equations, with an assumed μ* of 0.13, the conventional value (arXiv:cond-mat/9604124), which we take at the phonons' root mean square energy", "program": "dft", "known_error": "In our tests, several metals that have been made had an imaginary phonon in PBEsol, and of the 48 that didn't, three had one in r²SCAN."}, "notes": ["Spin–orbit coupling is left out, which may matter with Au.", "The second relaxation and the linear response have no dispersion forces."], "caution": "Some of these results are doubtful; see the notes after them.", "structure": {"cell": {"a": 12.763, "b": 4.075, "c": 4.764}, "sites": [["Au", "2a", 0, 0, 0], ["Te", "4j", 0.0811, 0.5, 0.3036], ["I", "2e", 0.25, 0, 0.7709]], "relaxed_in": "r²SCAN+rVV10", "starting_structure": "a measured one from the Crystallography Open Database"}, "values": {"electron_phonon_coupling_lambda": null, "superconducting_temperature_K": null}, "ground_state": {"method": "r²SCAN+rVV10", "program": "dft", "energy_above_hull_meV_per_atom": 0, "magnetic_order": "none"}, "notes_on_the_results": {"notes": ["No value is given. It is a semimetal or a poor metal, with a plasma energy of 0.9 eV in r²SCAN, whose few carriers depend too much on the functional and the mesh. There were 3 runs, in which the phonons' mesh, the k-points and the Fermi surface's mesh stood for supercells of the following widths. At 12, 37 and 98 Å, some phonons came out imaginary between the calculated wavevectors. At 14, 29 and 115 Å, the same happened. At 18, 36 and 107 Å, the plasma energy was too low, and λ was 0.11.", "The run's numbers follow all the same. They may be far off.", "The DFT code relaxed the crystal again in r²SCAN, where its volume is 3.2% larger. Linear response gave its harmonic phonons and their coupling to the electrons, on a mesh that stands for a supercell 18 Å wide. The electrons' smearing of 0.4 eV, with which the phonons were calculated, can hide a weak charge-density wave. For the sums over the Fermi surface, the phonons and their coupling were interpolated onto a much denser mesh.", "Coupling: λ = 0.11, with 0.08 states per eV per atom at r²SCAN's Fermi level. The phonons that couple have a logarithmic mean of 4.9 meV and a root mean square of 10.3 meV, so λ⟨ω²⟩ = 12 meV². That product goes inversely as the mass of the atoms that move, so it weighs light atoms most, and compares the strength of scattering only between crystals of like masses. The highest phonon is 21.5 meV.", "Phonons under 5.7 meV give half of λ. By wavevector, the 4% of the zone that couples most strongly gives half. The three lowest of the 24 branches give 28%. By the atoms that move, Au gives 0.03, Te gives 0.05 and I gives 0.04.", "Transition: the isotropic Eliashberg equations give none down to 0.1 K with an assumed repulsion of μ* = 0.13, or even 0.10.", "The coupling makes the electrons 1 + λ = 1.11 times as heavy, and with that their heat capacity over the temperature is γ = 0.84 mJ/(mol K²) per formula unit. The bands alone give a plasma energy of E = 0.9 eV and a Fermi speed of v = 0.35 × 10⁶ m/s, in the mean over directions. With no isotropic transition, no gap, penetration depth or coherence length is given.", "With an eighth of the points on the mesh for the Fermi surface, λ comes out 12% lower. That is usually mostly the coarser mesh's own error, and no error bar. The full mesh's density of states is within 3% of the converged one. These numbers are from the run at 18, 36 and 107 Å. At q = (0, 0, 0.5), q = (0, 0.5, 0.5), q = (0.5, 0, 0), q = (0.5, 0, 0.5) and q = (0.5, 0.5, 0) in the reciprocal axes of the cell that is given, where a distortion would double the primitive cell, the phonons are merely interpolated, so an instability there could be missed. The usual correction of the interpolated phonons, from a finer mesh of k-points, couldn't be had, so they are interpolated plainly, which can put λ a fifth or more off.", "The remaining notes are on the crystal's structure and ground state.", "Spin–orbit coupling takes the ground state's density of states at the Fermi level from 0.08 to 0.11 per eV per atom."]}, "run_times": {"this_property": ["r²SCAN single point (8 atoms, 40 k-points): 11 s on 4 vCPUs (Intel Xeon).", "r²SCAN relaxation, 2 runs (8 atoms): 14 s (168 k-points, 7 steps) and 18 s (360 k-points, 5 steps) on 16 vCPUs (Intel Xeon).", "r²SCAN DFPT electron–phonon coupling with its ground state, Boltzmann resistivity and Eliashberg equations, completed despite an imaginary phonon, 2 runs (8 atoms): 2.1 h (96 k-points, 12-point q-mesh, 6,144-point fine k- and q-mesh) and 2.4 h (243 k-points, 9-point q-mesh, 4,608-point fine k- and q-mesh) on 60 vCPUs (Intel Xeon).", "r²SCAN DFPT electron–phonon coupling with its ground state, Boltzmann resistivity and Eliashberg equations (8 atoms, 144 k-points, 18-point q-mesh, 3,888-point fine k- and q-mesh): 14 h on 60 vCPUs (Intel Xeon).", "Together these used 1125 vCPU-hours."]}}